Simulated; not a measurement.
{"formula": "MnB2", "space_group": "P6/mmm", "property": "barrier to an atom's migration", "of": {"atom": "B", "mechanism": "vacancy", "path": "the easiest"}, "method": {"name": "r²SCAN in a supercell, on paths from nudged elastic bands in the learned potential PET-OMat", "program": "The DFT code, with UPET 0.3.1 and ASE 3.30 for the paths", "known_error": "For vacancies in eight pure metals in our tests, plain r²SCAN missed measured barriers by 0.12 eV on average."}, "notes": ["The barrier is the least energy, above the lowest form of one isolated vacancy, at which the hops that were found join into an endless path. The energy to make the vacancy, its binding to other defects, and zero-point motion are left out.", "The supercell has 72 atoms and repeats every 8.5 Å, with the crystal's lattice held. The vacancy is neutral, since the crystal is a metal.", "The potential's own figures and the size corrections come from structures that the learned potential PET-OMat relaxed and DFT didn't. The potential was trained on PBE.", "Each energy has its own size correction, for the strain between the defect and its periodic copies, which the potential finds in a cell of 288 atoms.", "The search follows a limited number of forms and hops, and can miss a lower path.", "Fixed settings of the search for hops, unless a run says otherwise: BFGS relaxes the defect's forms to 0.015 eV/Å or for 150 steps, whichever comes first. Each hop is first relaxed halfway along, in up to 5 of the roomiest ways past the atoms in between. Only hops that may bear on a barrier, and a few more, get a band, by one of those ways. Another way gets one only if its middle lies below that band's top, so a lower way can be missed. A band starts with 5 to 9 images between its ends, and has springs of 1 eV/Å² and the improved tangent. FIRE moves it to 0.3 eV/Å or for 25 steps, and then, with its top image climbing and looser limits for the others, to 0.04 eV/Å or for 80 steps. A band that passes a resting place is split there. A top image that hasn't settled is then moved on its own, by BFGS. A hop is given up if its ends relax to other places, if over 0.12 eV/Å is left on its top image, or if an atom jumps over 2.2 Å between images. In a larger cell BFGS relaxes each form and saddle to 0.01 eV/Å or for 110 steps, with a saddle kept from moving along its band. Any band still running 120 minutes into the search is stopped, and so is any relaxation at 180 minutes.", "Fixed settings of DFT's correction of a hop: it takes up to 10 quasi-Newton steps, which start from the potential's force constants and move no atom over 0.2 Å. They end once the next is predicted to change the energy by under 0.02 eV, or 0.06 after the last that is allowed, and that change is added. A saddle whose first forces reach 0.15 eV/Å (rms) is also tested by a step off it, if any step is left.", "The remaining notes are on the crystal's structure and ground state.", "r²SCAN can give a metal moments that are too large, or that the real one lacks, and can choose the wrong order."], "caution": "Some of these results are doubtful; see the notes after them.", "values": {"barrier_eV": 0.98, "path_crosses_the_crystal": "in the ab plane", "hops_calculated_in_DFT": [{"between": "two B sites", "length_Å": 1.73, "direction": "along ⟨1 −1 0⟩", "saddle_above_the_lowest_form_eV": 0.98}], "neighbours_of_the_moving_atom": {"at_the_limiting_saddle": "4 Mn at 2.14 Å and 4 B at 2.22 Å", "nearest_other_atom_there": "Mn at 2.99 Å", "nearest_Mn_there_had_they_not_moved": "2.13 Å", "nearest_Mn_when_it_is_on_its_lattice_site": "6 at 2.30 Å"}, "size_correction_in_the_barrier_eV": -0.01, "by_the_learned_potential_alone": {"barrier_eV": 0.84, "energies_along_the_limiting_hop_without_size_correction_eV": [0.0, 0.21, 0.62, 0.85, 0.6, 0.2, 0.0], "limiting_hop_bows_by_Å": 0.0}}, "structure": {"cell": {"a": 3.005, "c": 3.02}, "sites": [["Mn", "1a", 0, 0, 0], ["B", "2d", "1/3", "2/3", 0.5]], "relaxed_in": "r²SCAN", "starting_structure": "a measured one from the Crystallography Open Database"}, "ground_state": {"method": "r²SCAN", "program": "dft", "energy_above_hull_meV_per_atom": 3, "magnetic_order": "antiferromagnetic"}, "notes_on_the_results": {"notes": ["The supercell's net moment is 0.0 μB with the vacancy at rest, and 0.0 at the saddle. Each was started from one pattern of spins, and other states of the spins or orbitals, which weren't searched, could shift the barrier.", "On the potential's vacancy and saddle, r²SCAN found forces of 0.12 eV/Å (rms). Relaxing them in r²SCAN moved atoms by up to 0.04 Å. That took 1 step for the vacancy and 1 step for the saddle.", "Of 5 candidate hops, the potential has a finished band for 2. With no correction for the cell's size, it has the limiting hop's top at 0.85 eV. The lowest hop that this calculation left to the potential is one of 3.02 Å along c, with its top at 1.45 eV. Those with no finished band include one of 3.47 Å along ⟨1 −1 0⟩, whose roughly relaxed middle lies at 2.46 eV.", "Joining hops into one network in all three directions takes 2.71 eV without a size correction, by a calculation that rests partly on structures which only the potential relaxed.", "To the potential this lattice is stretched, with a mean tension of 8.5 GPa, which can shift its own values. PET-OMat takes no spins as input, and learned mostly from parallel ones.", "In the supercell the potential has 0.85 eV for the saddle that limits its own easiest path, and on the same structures, with no atom moved, a second potential, MACE-MPA-0, has 0.80 eV."]}, "run_times": {"this_property": ["The learned potential PET-OMat, relaxations and nudged elastic bands for a vacancy's hops, then single points of the smaller cell in MACE-MPA-0 (71 atoms, at least 2 paths, minima and saddles relaxed again with 287 atoms): 92 s on 16 vCPUs (AMD EPYC).", "The learned potential PET-OMat, finite-difference Hessian to precondition DFT's steps, 2 runs (71 atoms): 72 s each on 4 vCPUs (AMD EPYC).", "r²SCAN single point, 4 runs (71 atoms, 108 k-points, spin-polarised): 1.7 to 1.9 min each on 16 vCPUs (AMD EPYC), summing to 7.3 min.", "Together these used 2.5 vCPU-hours."]}}